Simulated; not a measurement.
{"formula": "V3Co5", "space_group": "Cmmm", "property": "relaxed structure and formation energy", "method": {"name": "r²SCAN", "program": "dft", "known_error": "On magnetic metals in our tests, it missed measured formation enthalpies by 0.08 eV per atom and volumes by 2% on average. Its competing phases and elements may have used any of our builds. Put on one zero, their energies agreed within 0.13 meV per atom in nine of ten, but about one magnetic run in fifty ended in another state."}, "notes": ["A learned potential took the relaxation's first steps, and DFT finished it. No distortion of lower symmetry was looked for, except any that an order of spins or orbitals brings, so the crystal may be unstable against one.", "The hull is built from a list of measured and predicted phases of these elements, in the same method. Most of those were relaxed by a learned potential and then loosely by DFT, which in a few left the potential's cell as it was.", "In our tests the cohesive energies of 22 transition metals missed by 0.4 eV per atom on average, and a compound carries its elements' errors in proportion.", "The states at the Fermi level are averaged over about 0.1 eV.", "A label such as V1 counts that element's sites, in the structure's order.", "The formation energy is relative to bcc V and ferromagnetic fcc Co (lower in r²SCAN than its usual form).", "r²SCAN puts the magnetic metals Cr, Fe and Co too low in energy beside many of their compounds, so one that has been made can seem unstable, most of all where that element is among its competing phases. In our tests, the formation energies of CoSb, Co₂P, Zr₂Co, HfCo₂, FeGe, FeSi and Cr₃Si lay about 0.1 to 0.2 eV per atom above measured ones, but those of Pt's alloys with Cr or Fe (CrPt₃, FePt, FePt₃ and Fe₃Pt) lay about as far below.", "r²SCAN can give a metal moments that are too large, or that the real one lacks, and can choose the wrong order."], "caution": "Some of these results are doubtful; see the notes after them.", "values": {"formation_energy_eV_per_atom": -0.046, "energy_above_hull_meV_per_atom": 70, "cohesive_energy_eV_per_atom": 4.75, "band_gap_eV": 0.0, "states_at_fermi_level_per_eV_per_atom": 0.67, "unenhanced_sommerfeld_coefficient_mJ_per_K2_per_mol_of_atoms": 1.58, "density_g_per_cm3": 8.1, "volume_Å3_per_atom": 11.46, "magnetic_order": "ferromagnetic", "kind_of_order_is_decided_in_this_method": true, "net_moment_μB_per_formula_unit": 4.62, "dimensions_of_bonding": 3, "is_polar": false, "nearest_neighbours_Å": {"V–Co": 2.36, "Co–Co": 2.43}, "neighbours": {"V1": "8 Co (4 at 2.36 and 4 at 2.43 Å) and 4 V at 2.93 Å", "V2": "10 Co (2 at 2.40, 2 at 2.52 and 6 at 2.53 Å) and 5 V (2 at 2.93, 2 at 3.15 and 1 at 3.17 Å)", "Co1": "8 Co (4 at 2.43 and 4 at 2.67 Å) and 4 V at 2.53 Å [cuboctahedron]", "Co2": "6 V (2 at 2.43 and 4 at 2.53 Å) and 6 Co (2 at 2.43 and 4 at 2.74 Å)", "Co3": "6 V (2 at 2.36, 2 at 2.40 and 2 at 2.52 Å) and 7 Co (1 at 2.59, 2 at 2.67 and 4 at 2.74 Å)"}, "lowest_mixture_of_other_formulas": [{"formula": "VCo", "space_group": "Pm-3m", "share_of_atoms": 0.75, "formation_energy_eV_per_atom": -0.155, "structure_is_from": "the Materials Project"}, {"formula": "Co", "share_of_atoms": 0.25}], "energy_above_that_mixture_meV_per_atom": 70}, "structure": {"cell": {"a": 6.183, "b": 7.501, "c": 3.955}, "sites": [["V", "2a", 0, 0, 0], ["V", "4j", 0, 0.2885, 0.5], ["Co", "2b", 0.5, 0, 0], ["Co", "4e", 0.25, 0.25, 0], ["Co", "4h", 0.2091, 0, 0.5]], "relaxed_in": "r²SCAN", "before_relaxation": {"source": "a calculated one from the Alexandria database", "space_group": "Cmmm", "cell": {"a": 6.926, "b": 7.319, "c": 3.584}, "sites": [["V", "2a", 0, 0, 0], ["V", "4j", 0, 0.2753, 0.5], ["Co", "2b", 0.5, 0, 0], ["Co", "4e", 0.25, 0.25, 0], ["Co", "4h", 0.2399, 0, 0.5]]}}, "notes_on_the_results": {"notes": ["Learned potentials relaxed some other structures of this formula and put them higher, and DFT didn't calculate them, so one may still be lower."]}, "run_times": {"relaxation_and_ground_state": ["The learned potential PET-OMat, first guess at the structure, which DFT may not use (8 atoms): 8 s on 4 vCPUs (Intel Xeon).", "r²SCAN single point, 2 runs (8 atoms, spin-polarised): 46 s (120 k-points) and 87 s (512 k-points, light settings) on 4 vCPUs (Intel Xeon).", "r²SCAN relaxation, 6 runs (spin-polarised): from 10 s (8 atoms, 448 k-points, 2 steps) to 55 s (16 atoms, 216 k-points, 6 steps) on 16 vCPUs, summing to 3.3 min.", "r²SCAN single point, 6 runs (8 atoms, light settings): from 18 s (490 k-points, spin-polarised) to 53 s (512 k-points, spin-polarised) on 4 vCPUs (Intel Xeon), summing to 3.4 min.", "r²SCAN single point, 16 runs (spin-polarised): from 12 s (16 atoms, 240 k-points, light settings) to 46 s (16 atoms, 500 k-points) on 16 vCPUs, summing to 5.8 min.", "r²SCAN single point with band energies (8 atoms, 1,000 k-points, bands at 382 k-points, spin-polarised): 23 s on 16 vCPUs (Intel Xeon).", "Together these used 2.9 vCPU-hours."]}}